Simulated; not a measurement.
{"formula": "LaMgB5O10", "space_group": "P2_1/c", "property": "electric field gradients and quadrupole couplings", "method": {"name": "r²SCAN", "program": "dft", "known_error": "In our tests on 74 crystals, 83 quadrupole couplings of various elements lay typically 10% from the measured ones, and within 25% four times in five, though small ones can be far off."}, "notes": ["The gradients are for atoms at rest. Vzz is the tensor's principal value of largest size. A coupling is the size of eQVzz/h, for the isotope's tabulated quadrupole moment Q (Stone, IAEA, INDC(NDS)-0833, 2021). A site's number counts its element's sites in the structure's order.", "The remaining notes are on the crystal's structure and ground state.", "The gap in r²SCAN is typically 20 to 30% too narrow, by our tests."], "caution": "Some of these results are doubtful; see the notes after them.", "structure": {"cell": {"a": 8.815, "b": 7.611, "c": 12.689, "beta": 131.69}, "sites": [["La", "4e", 0.0514, 0.1887, 0.2348], ["Mg", "4e", 0.4889, 0.5872, 0.8793], ["B", "4e", 0.0984, 0.6707, 0.6116], ["B", "4e", 0.1594, 0.5934, 0.0103], ["B", "4e", 0.2683, 0.0335, 0.0517], ["B", "4e", 0.3582, 0.585, 0.2702], ["B", "4e", 0.4881, 0.1851, 0.9159], ["O", "4e", 0.0318, 0.7201, 0.9927], ["O", "4e", 0.0811, 0.1043, 0.9137], ["O", "4e", 0.1238, 0.5346, 0.8954], ["O", "4e", 0.2187, 0.7237, 0.243], ["O", "4e", 0.233, 0.5226, 0.6454], ["O", "4e", 0.318, 0.627, 0.5101], ["O", "4e", 0.3247, 0.5373, 0.1424], ["O", "4e", 0.327, 0.0771, 0.8166], ["O", "4e", 0.4367, 0.1559, 0.1237], ["O", "4e", 0.4392, 0.1524, 0.4314]], "relaxed_in": "r²SCAN", "starting_structure": "a measured one from the Crystallography Open Database"}, "values": {"sites": {"La": {"Vzz_1e21_V_per_m2": -14.7, "asymmetry": 0.44, "isotope": "139La", "quadrupole_coupling_size_MHz": 73.2, "highest_NQR_line_MHz": 15.4}, "Mg": {"Vzz_1e21_V_per_m2": 1.93, "asymmetry": 0.41, "isotope": "25Mg", "quadrupole_coupling_size_MHz": 9.3, "highest_NQR_line_MHz": 2.71}, "B1": {"Vzz_1e21_V_per_m2": 0.23, "asymmetry": 0.55, "Vzz_axis": "at 38° to its shortest bond (to O)", "isotope": "11B", "quadrupole_coupling_size_MHz": 0.224, "highest_NQR_line_MHz": 0.117}, "B2": {"Vzz_1e21_V_per_m2": 2.55, "asymmetry": 0.29, "Vzz_axis": "at 88° to its shortest bond (to O)", "isotope": "11B", "quadrupole_coupling_size_MHz": 2.5, "highest_NQR_line_MHz": 1.27}, "B3": {"Vzz_1e21_V_per_m2": -0.43, "asymmetry": 0.61, "Vzz_axis": "at 23° to its shortest bond (to O)", "isotope": "11B", "quadrupole_coupling_size_MHz": 0.42, "highest_NQR_line_MHz": 0.222}, "B4": {"Vzz_1e21_V_per_m2": 0.29, "asymmetry": 0.67, "Vzz_axis": "at 85° to its shortest bond (to O)", "isotope": "11B", "quadrupole_coupling_size_MHz": 0.285, "highest_NQR_line_MHz": 0.153}, "B5": {"Vzz_1e21_V_per_m2": 2.63, "asymmetry": 0.23, "Vzz_axis": "at 90° to its shortest bond (to O)", "isotope": "11B", "quadrupole_coupling_size_MHz": 2.58, "highest_NQR_line_MHz": 1.3}, "O1": {"Vzz_1e21_V_per_m2": 8.36, "asymmetry": 0.24, "isotope": "17O", "quadrupole_coupling_size_MHz": 5.17, "highest_NQR_line_MHz": 1.54}, "O2": {"Vzz_1e21_V_per_m2": 8.43, "asymmetry": 0.64, "isotope": "17O", "quadrupole_coupling_size_MHz": 5.22, "highest_NQR_line_MHz": 1.47}, "O3": {"Vzz_1e21_V_per_m2": 5.12, "asymmetry": 0.81, "isotope": "17O", "quadrupole_coupling_size_MHz": 3.17, "highest_NQR_line_MHz": 0.864}, "O4": {"Vzz_1e21_V_per_m2": 8.3, "asymmetry": 0.69, "isotope": "17O", "quadrupole_coupling_size_MHz": 5.14, "highest_NQR_line_MHz": 1.43}, "O5": {"Vzz_1e21_V_per_m2": 8.33, "asymmetry": 0.89, "isotope": "17O", "quadrupole_coupling_size_MHz": 5.15, "highest_NQR_line_MHz": 1.39}, "O6": {"Vzz_1e21_V_per_m2": 8.38, "asymmetry": 0.48, "isotope": "17O", "quadrupole_coupling_size_MHz": 5.19, "highest_NQR_line_MHz": 1.49}, "O7": {"Vzz_1e21_V_per_m2": 7.66, "asymmetry": 0.72, "isotope": "17O", "quadrupole_coupling_size_MHz": 4.74, "highest_NQR_line_MHz": 1.31}, "O8": {"Vzz_1e21_V_per_m2": 7.7, "asymmetry": 0.46, "isotope": "17O", "quadrupole_coupling_size_MHz": 4.77, "highest_NQR_line_MHz": 1.38}, "O9": {"Vzz_1e21_V_per_m2": -9.27, "asymmetry": 0.85, "isotope": "17O", "quadrupole_coupling_size_MHz": 5.74, "highest_NQR_line_MHz": 1.56}, "O10": {"Vzz_1e21_V_per_m2": -5.51, "asymmetry": 0.96, "isotope": "17O", "quadrupole_coupling_size_MHz": 3.41, "highest_NQR_line_MHz": 0.908}}}, "ground_state": {"method": "r²SCAN", "program": "dft", "energy_above_hull_meV_per_atom": 0, "magnetic_order": "none"}, "notes_on_the_results": {"notes": ["By Löwdin's projections, B2's p orbital along the axis of Vzz holds 0.53 electrons, and the two across it 0.64 each on average; B3's p orbital along the axis of Vzz holds 0.59 electrons, and the two across it 0.58 each on average; B5's p orbital along the axis of Vzz holds 0.52 electrons, and the two across it 0.63 each on average. These counts move charge from anions to cations, so they compare only between sites with like neighbours, and to about 0.03 electron. In our tests an imbalance of under 0.2 electron followed the gradient poorly.", "Where the asymmetry is near 1, Vzz's sign and axis say little."]}, "run_times": {"this_property": ["r²SCAN single point with electric field gradients (68 atoms, 75 k-points): 24 s on 16 vCPUs (AMD EPYC).", "r²SCAN single point (68 atoms, 75 k-points): 35 s on 16 vCPUs (AMD EPYC).", "Together these used 16 vCPU-minutes."]}}